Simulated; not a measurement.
{"material": "amorphous SiO₂/largely crystalline HfO₂ with an oxide layer of Zr, at 3.6×10¹⁴ cations/cm²", "family": "thinner and thicker dipole layers between amorphous silica and largely crystalline hafnia", "design": {"dopant": "Zr", "codopant": null, "share": 50, "cations": 4}, "added_cations_1e14_per_cm2": {"Zr": 3.63}, "method": "Learned potentials made this structure. NEP89 quenched the two films, and PET-MAD relaxed them, and then, with every mass set to 25 u, melted the middle of the stack at 5000 K, held it at 3200 K for 4.5 ps, cooled it to 1400 K in 9 ps and then to 100 K, and relaxed it. r²SCAN at 500 eV (PAW, Γ point, dipole correction) then relaxed it for up to 12 steps, towards 0.12 eV/Å. Atoms tagged 0 stayed where the potentials put them, and those tagged 2 moved as one body. The undoped stacks' and crystalline oxides' values were calculated beforehand in the DFT code, with the same PAW files. A threshold shift is the vacuum step of a blank, which is the same stack with a layer of HfO₂, less this stack's. The blank's layer has as many cations as this one. What HSE06 adds to the blank is taken from a blank with eight. No cell was tested for whether bonds still join the silica to the hafnia.", "check_against_measurements": "At this dose the method failed its check. With La, Al and Y, mean shifts from the blank were 0.165 V off, where predicting no shift gives 0.166, though the three came out in the measured order. From the stack with no layer, which wasn't the check's zero, they were 0.05 V off. The measured values were interpolated or scaled from other doses, and the other elements and quantities are unchecked at this one. No measured shift was compared for Zr.", "limits": "There is no silicon channel, gate metal or fixed charge, and the layer was put at the interface by hand. The potentials have no explicit long-range electrostatics. PET-MAD's energies favour large dipoles more than r²SCAN's do, so it probably exaggerates differences between layers. The slab's free faces can set its gap. The melt's height is fixed by an assumed volume for each oxide, which the added thickness mostly repeats.", "note": "This is one small glass. Its step scatters from glass to glass by 0.6 to 1.2 V, depending on the layer, so only the mean of many is a prediction. A state's shares are as the DFT code divides it among the atoms, and another division would give other shares.", "zero_of_the_shifts": "The blank only adds HfO₂ to HfO₂, which should shift nothing, yet its vacuum step lies 0.21 ± 0.05 V from that of the stack with no layer, for an unknown cause. So the zero of these shifts is unsure by about that much, and those from the blank were mostly more negative than the measured ones. This layer's mean shift is negative from the blank and positive from the stack with no layer, so the calculation doesn't show which way it moves a threshold.", "threshold_shift_of_all_cells_V": {"mean": -0.005, "standard_error": 0.066, "cells": 126, "mean_from_the_stack_with_no_layer": 0.207}, "r2SCAN": {"vacuum_step_hafnia_less_silica_eV": -1.723, "slab_gap_eV": 4.42, "highest_filled_state_shares": {"O": 0.95, "Si": 0.02, "Hf": 0.02, "Zr": 0.01}, "lowest_empty_state_shares": {"O": 0.39, "Si": 0.0, "Hf": 0.61, "Zr": 0.0}, "threshold_shift_V": -0.115, "largest_force_left_eV_per_angstrom": 0.119, "dopants": {"Zr": {"effective_coordination_number": 4.82, "oxygen_bond_angstrom": 2.037, "share_of_its_oxygens_on_Si": 0.44, "share_of_its_oxygens_on_Hf": 0.56}}, "Si_O_Si_bridges": 43, "oxygens_on_one_Si": 10, "O_O_bonds": 0}, "structure_from_the_learned_potentials": {"cell_angstrom": [10.5, 10.5, 28.0], "elements": "O Si Si O O Si Si O O Si O O O O O O Si Si O O O O O Si O O O O O Si O O Si Si Si O O O O O Si O Si O O Si O Si O O O O O O Si Si Si O Si O Si O O O O O Si Si Si O O O O O O O Hf O O Hf Hf O Hf O Hf O O Hf O O O Hf O O Hf O Hf O O Hf O O O O Hf O O O Hf Hf O O O Hf O Hf O Hf O O O Hf O Hf O Hf O O O Hf O O Hf O O Hf O Hf O O O Hf O O O Zr O O Zr Zr O O Zr O O O", "tags": "011101101001001000001100111100000101100011010011010001100011010011011000122121121211212112122221111211222212211222212111211221121211122122112122111111111111", "positions_angstrom": [[3.617, 1.126, 7.448], [0.237, 1.777, 11.664], [8.35, 0.253, 11.753], [7.968, 0.85, 10.287], [2.63, 7.328, 5.622], [5.133, 3.024, 11.755], [3.045, 0.908, 11.363], [6.095, 4.151, 5.859], [7.824, 7.921, 13.136], [1.507, 3.139, 6.244], [9.418, 0.23, 6.076], [2.194, 8.049, 10.258], [2.141, 4.634, 6.005], [0.182, 6.115, 6.068], [5.884, 3.042, 10.305], [10.441, 2.784, 5.912], [6.279, 2.517, 6.049], [1.749, 6.162, 6.398], [7.219, 9.412, 6.927], [8.988, 1.961, 7.998], [3.466, 9.874, 11.473], [0.298, 3.341, 11.992], [2.459, 2.173, 5.348], [8.832, 9.543, 7.028], [6.334, 2.98, 12.817], [4.769, 7.628, 11.265], [6.909, 6.482, 10.142], [2.885, 7.724, 12.972], [9.32, 8.074, 6.632], [2.61, 7.685, 8.717], [4.846, 8.746, 6.388], [6.202, 2.205, 7.648], [6.778, 5.261, 6.849], [7.084, 9.211, 13.819], [9.443, 6.507, 7.004], [10.495, 1.367, 10.092], [9.421, 1.24, 12.481], [1.699, 2.822, 7.839], [9.465, 6.393, 8.635], [7.808, 2.2, 5.597], [9.25, 8.074, 12.385], [4.064, 4.213, 12.119], [3.26, 8.761, 6.165], [9.348, 6.753, 11.372], [5.09, 1.649, 5.332], [9.194, 1.832, 6.374], [2.86, 1.507, 9.868], [3.268, 8.283, 11.508], [9.324, 9.931, 8.527], [8.714, 4.571, 10.53], [3.969, 6.852, 9.031], [2.619, 8.9, 7.643], [6.53, 4.688, 8.349], [9.194, 9.378, 11.449], [6.708, 3.833, 14.144], [3.077, 2.262, 8.475], [6.088, 8.315, 7.295], [6.265, 6.781, 6.804], [8.516, 6.06, 10.001], [1.633, 1.104, 12.127], [3.602, 1.123, 5.818], [4.296, 1.668, 12.003], [8.343, 5.433, 6.504], [1.749, 6.509, 8.005], [5.586, 8.79, 14.185], [7.096, 10.406, 12.693], [5.746, 3.326, 8.726], [9.206, 0.916, 9.219], [5.413, 7.188, 9.86], [5.972, 8.356, 8.927], [3.092, 10.142, 5.315], [4.138, 3.494, 8.576], [9.398, 9.518, 18.314], [0.227, 7.96, 20.662], [0.276, 9.711, 22.616], [7.937, 9.658, 15.098], [1.642, 9.709, 21.142], [4.165, 6.292, 18.906], [6.627, 9.694, 19.0], [6.891, 2.702, 21.16], [0.114, 7.897, 18.463], [5.479, 0.957, 20.672], [7.757, 2.76, 17.171], [6.311, 2.71, 18.904], [9.482, 4.453, 22.252], [1.585, 7.972, 16.999], [8.334, 9.707, 22.682], [10.441, 4.393, 18.552], [8.984, 1.116, 16.992], [8.002, 4.452, 20.873], [0.233, 5.458, 13.868], [6.89, 6.203, 21.16], [3.077, 9.707, 22.676], [8.336, 6.206, 22.682], [1.641, 2.708, 21.139], [4.333, 7.441, 16.7], [5.43, 7.911, 18.458], [7.942, 4.778, 13.673], [9.252, 2.716, 18.874], [6.894, 9.704, 21.156], [1.329, 9.731, 18.984], [2.961, 9.675, 15.385], [5.52, 2.702, 22.632], [5.475, 4.452, 20.674], [1.64, 6.209, 21.142], [2.757, 7.959, 20.858], [7.007, 7.929, 17.113], [8.005, 7.954, 20.868], [9.481, 7.955, 22.252], [5.368, 4.613, 18.605], [6.701, 6.232, 19.043], [5.476, 7.948, 20.673], [8.335, 2.702, 22.685], [9.483, 0.956, 22.251], [5.521, 6.201, 22.632], [2.529, 10.004, 17.287], [0.225, 4.458, 20.66], [5.284, 0.79, 18.588], [9.685, 7.158, 16.436], [1.278, 4.6, 16.994], [0.278, 2.708, 22.617], [2.339, 2.808, 16.914], [9.37, 6.244, 18.837], [4.224, 4.456, 22.254], [5.52, 9.705, 22.623], [0.55, 6.987, 14.955], [1.419, 6.223, 19.001], [2.759, 0.957, 20.856], [6.457, 0.888, 17.031], [4.224, 7.955, 22.254], [3.637, 1.358, 17.591], [3.778, 4.196, 17.462], [10.361, 1.009, 18.509], [2.755, 4.461, 20.858], [0.277, 6.206, 22.618], [7.822, 9.891, 17.028], [0.23, 0.962, 20.66], [4.225, 0.955, 22.252], [1.183, 1.026, 16.939], [1.336, 2.736, 18.913], [8.008, 0.955, 20.865], [8.053, 6.143, 17.328], [3.078, 2.708, 22.668], [3.078, 6.21, 22.673], [5.326, 4.672, 14.546], [2.777, 6.121, 17.412], [10.42, 8.139, 13.494], [2.621, 6.257, 15.132], [3.879, 8.112, 14.778], [9.476, 4.733, 12.444], [4.14, 9.53, 18.451], [7.235, 2.841, 15.28], [3.449, 4.598, 13.997], [9.087, 4.376, 16.996], [2.742, 3.106, 14.976], [6.625, 4.668, 17.099]]}, "structure_after_r2SCAN": {"cell_angstrom": [10.5, 10.5, 28.0], "elements": "O Si Si O O Si Si O O Si O O O O O O Si Si O O O O O Si O O O O O Si O O Si Si Si O O O O O Si O Si O O Si O Si O O O O O O Si Si Si O Si O Si O O O O O Si Si Si O O O O O O O Hf O O Hf Hf O Hf O Hf O O Hf O O O Hf O O Hf O Hf O O Hf O O O O Hf O O O Hf Hf O O O Hf O Hf O Hf O O O Hf O Hf O Hf O O O Hf O O Hf O O Hf O Hf O O O Hf O O O Zr O O Zr Zr O O Zr O O O", "tags": "011101101001001000001100111100000101100011010011010001100011010011011000122121121211212112122221111211222212211222212111211221121211122122112122111111111111", "positions_angstrom": [[3.617, 1.126, 7.448], [0.262, 1.787, 11.632], [8.358, 0.313, 11.71], [7.971, 0.902, 10.251], [2.63, 7.328, 5.622], [5.135, 3.045, 11.713], [3.062, 0.923, 11.369], [6.095, 4.151, 5.859], [7.86, 7.971, 13.074], [1.507, 3.139, 6.244], [9.418, 0.23, 6.076], [2.19, 8.08, 10.244], [2.141, 4.634, 6.005], [0.182, 6.115, 6.068], [5.9, 2.99, 10.282], [10.441, 2.784, 5.912], [6.279, 2.517, 6.049], [1.749, 6.162, 6.398], [7.219, 9.412, 6.927], [8.988, 1.961, 7.998], [3.517, 9.892, 11.461], [0.376, 3.355, 11.94], [2.459, 2.173, 5.348], [8.832, 9.543, 7.028], [6.351, 3.058, 12.754], [4.763, 7.635, 11.256], [6.906, 6.474, 10.138], [2.857, 7.736, 12.925], [9.32, 8.074, 6.632], [2.61, 7.685, 8.717], [4.846, 8.746, 6.388], [6.202, 2.205, 7.648], [6.778, 5.261, 6.849], [7.12, 9.267, 13.738], [9.443, 6.507, 7.004], [10.512, 1.364, 10.07], [9.423, 1.301, 12.444], [1.699, 2.822, 7.839], [9.465, 6.393, 8.635], [7.808, 2.2, 5.597], [9.275, 8.124, 12.303], [4.085, 4.268, 11.999], [3.26, 8.761, 6.165], [9.363, 6.793, 11.314], [5.09, 1.649, 5.332], [9.194, 1.832, 6.374], [2.876, 1.515, 9.875], [3.268, 8.31, 11.474], [9.324, 9.931, 8.527], [8.734, 4.585, 10.514], [3.969, 6.852, 9.031], [2.619, 8.9, 7.643], [6.53, 4.688, 8.349], [9.208, 9.442, 11.394], [6.733, 3.944, 14.044], [3.077, 2.262, 8.475], [6.088, 8.315, 7.295], [6.265, 6.781, 6.804], [8.514, 6.073, 9.985], [1.632, 1.071, 12.109], [3.602, 1.123, 5.818], [4.284, 1.713, 12.035], [8.343, 5.433, 6.504], [1.749, 6.509, 8.005], [5.631, 8.837, 14.114], [7.09, 10.456, 12.618], [5.746, 3.326, 8.726], [9.217, 0.918, 9.203], [5.414, 7.187, 9.856], [5.972, 8.356, 8.927], [3.092, 10.142, 5.315], [4.138, 3.494, 8.576], [9.437, 9.646, 18.174], [0.239, 8.098, 20.502], [0.288, 9.849, 22.456], [7.992, 9.752, 14.988], [1.654, 9.847, 20.982], [4.198, 6.414, 18.765], [6.658, 9.834, 18.846], [6.902, 2.84, 21.0], [0.142, 8.021, 18.298], [5.491, 1.095, 20.512], [7.796, 2.886, 17.045], [6.347, 2.845, 18.754], [9.494, 4.592, 22.092], [1.616, 8.088, 16.835], [8.346, 9.845, 22.522], [10.463, 4.53, 18.395], [9.016, 1.241, 16.852], [8.014, 4.59, 20.713], [0.321, 5.533, 13.754], [6.902, 6.342, 21.0], [3.089, 9.845, 22.516], [8.348, 6.345, 22.522], [1.653, 2.846, 20.979], [4.352, 7.576, 16.588], [5.458, 8.043, 18.31], [7.986, 4.872, 13.592], [9.287, 2.848, 18.722], [6.906, 9.842, 20.996], [1.365, 9.861, 18.818], [3.019, 9.812, 15.243], [5.532, 2.841, 22.472], [5.487, 4.59, 20.514], [1.652, 6.347, 20.982], [2.768, 8.098, 20.698], [7.032, 8.061, 16.973], [8.017, 8.092, 20.708], [9.492, 8.094, 22.092], [5.402, 4.743, 18.446], [6.73, 6.363, 18.886], [5.488, 8.086, 20.513], [8.347, 2.84, 22.525], [9.494, 1.094, 22.091], [5.533, 6.339, 22.472], [2.572, 10.145, 17.134], [0.237, 4.596, 20.5], [5.314, 0.928, 18.428], [9.72, 7.273, 16.28], [1.299, 4.728, 16.841], [0.29, 2.847, 22.457], [2.369, 2.935, 16.763], [9.39, 6.385, 18.682], [4.235, 4.595, 22.094], [5.532, 9.843, 22.463], [0.62, 7.07, 14.835], [1.442, 6.36, 18.849], [2.771, 1.095, 20.696], [6.485, 1.009, 16.88], [4.236, 8.094, 22.094], [3.667, 1.487, 17.437], [3.792, 4.309, 17.352], [10.402, 1.136, 18.347], [2.767, 4.599, 20.698], [0.288, 6.345, 22.458], [7.854, 10.022, 16.907], [0.242, 1.1, 20.5], [4.237, 1.094, 22.092], [1.216, 1.156, 16.778], [1.365, 2.87, 18.759], [8.019, 1.093, 20.705], [8.078, 6.281, 17.169], [3.09, 2.846, 22.508], [3.09, 6.348, 22.513], [5.357, 4.801, 14.421], [2.808, 6.232, 17.288], [10.468, 8.201, 13.38], [2.683, 6.34, 15.05], [3.902, 8.216, 14.685], [9.543, 4.744, 12.388], [4.18, 9.671, 18.295], [7.263, 2.947, 15.17], [3.479, 4.723, 13.858], [9.111, 4.509, 16.85], [2.791, 3.233, 14.841], [6.645, 4.809, 16.939]]}, "run_times": ["melt and quench of 2 cells with the learned potential PET-MAD, 64 runs (156 atoms): 1,876 to 5,556 s each on 4 vCPUs (AMD EPYC, Intel Xeon).", "r²SCAN relaxation, 128 runs (156 atoms): 100 to 693 s each on 16 vCPUs (AMD EPYC, Intel Xeon).", "HSE06 single point, 4 runs (156 atoms): 367 to 879 s each on 16 vCPUs (AMD EPYC, Intel Xeon)."]}